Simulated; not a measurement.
{"formula": "Ca5YSe6", "space_group": "C2/m", "property": "orbital make-up of the electronic states", "method": {"name": "r²SCAN+rVV10, with Löwdin's projections of the states", "program": "our DFT code", "known_error": "In our tests on 61 crystals, our DFT code and VASP agreed within 0.05 eV on a centre and 1 point on a share nine times in ten, but another choice of orbitals often changes a share by 10 to 60% of itself, and typically moves a centre by 0.1 eV, or by 0.3 for an early metal's d and 0.7 for a metal's p."}, "notes": ["Our DFT code projects the states on free atoms' orbitals, made orthogonal by Löwdin's method, and our own script averages over energy, so counts and shares are approximate.", "A shell's centre is the mean energy of the middle 80% of its filled states, over all its element's atoms, and its marks are the means around their 10% and 90% points. Its count includes its share of the bonds, so a formally empty shell has one too.", "Energies are from the Fermi level, and states are counted down to −17 eV. A shell may have gaps between its marks, so its centre is a mean and needn't be a level. Weight in a distant band can pull a mark far out, and the centre too.", "Densities of states are of both spins, and are converged to about 5%, except beside narrow peaks and in dips. Those at the Fermi level are averaged over about 0.1 eV, so beside a steep edge they take in its tail.", "The rest of the states lies in shells that aren't named, such as most elements' outer s, or in no orbital, as between the atoms. Most metals' empty p shells aren't projected on, so their neighbours' counts and shares take in part of that weight.", "The empty d shell of Ca is projected on for the shares, and not for the counts.", "The d shells of Ca and Y are wide enough to take in part of the neighbours' states, so their weight in the filled states and at the Fermi level can be too high.", "These states are calculated without spin–orbit coupling, which would split Se 4p."], "values": {"filled_shells": {"Y 4d": {"electrons_per_atom": 2.0, "centre_eV": null, "lower_mark_eV": null, "upper_mark_eV": -0.3}, "Se 4p": {"electrons_per_atom": 5.3, "centre_eV": -4.52, "lower_mark_eV": -5.7, "upper_mark_eV": -3.7}}, "states_at_the_fermi_level_per_eV_per_atom": 0.21, "mean_states_per_eV_per_atom_in_ranges_from_the_fermi_level": {"−1.5 to 0 eV": 0.056, "−0.3 to 0 eV": 0.17, "0 to 0.3 eV": 0.27, "0 to 1.5 eV": 0.4}, "shares_at_the_fermi_level_percent": {"Ca 3d": 55, "Y 4d": 33, "Se 4p": 6, "the rest": 6}, "states_at_the_fermi_level_per_eV_per_atom_of_its_element": {"Ca 3d": 0.27, "Y 4d": 0.81, "Se 4p": 0.025}}, "structure": {"cell": {"a": 7.183, "b": 12.437, "c": 7.181, "beta": 109.49}, "sites": [["Ca", "2a", 0, 0, 0], ["Ca", "4g", 0, 0.3321, 0], ["Ca", "4h", 0, 0.1665, 0.5], ["Y", "2d", 0, 0.5, 0.5], ["Se", "4i", 0.2541, 0, 0.7476], ["Se", "8j", 0.2468, 0.3356, 0.7472]], "relaxed_in": "r²SCAN+rVV10", "starting_structure": "a calculated one from the Alexandria database"}, "ground_state": {"method": "r²SCAN+rVV10", "program": "our DFT code", "energy_above_hull_meV_per_atom": 13, "magnetic_order": "none"}, "notes_on_the_results": {"notes": ["Part of Y 4d lies far down, among the s bands, which pull its lower mark down to −12.1 eV, and can pull its centre too, which comes out at −4.69 eV, so neither is given as a value.", "Within 1.5 eV of the Fermi level the density of states, per eV and atom and averaged over about 0.1 eV, is highest (0.70) at the upper end of that range. Unaveraged, it is under 0.002, as in a gap or a very light band, from about −2.90 to −0.70 eV.", "The remaining notes are on the crystal's structure and ground state.", "The ground state's Fermi level lies about 0.7 eV above a gap of about 2.2 eV, with 1 electron between them for every 12 atoms."]}, "run_times": {"this_property": ["Our DFT code, r²SCAN+rVV10 single point with density of states, 2 runs (12 atoms, 6×6×6 k-mesh, 1,210-point k-mesh for the density of states): 55 to 59 s each on 16 vCPUs (AMD EPYC).", "Of these, the runs added for the analysis of the shells (methods run: r²SCAN+rVV10) used 15 vCPU-minutes.", "Of these, the runs added for the analysis of the Fermi level (methods run: r²SCAN+rVV10) used 16 vCPU-minutes.", "A calculation may also rest on runs that weren't added for it."]}}